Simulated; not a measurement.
{"formula": "Zn2MnTa2O8", "space_group": "C2/c", "property": "effective masses", "method": {"name": "r²SCAN+U without spin–orbit coupling or phonons, as the bare bands' conductivity masses, averaged over each edge's carriers at 300 K", "program": "The DFT code and BoltzTraP2 26.3.1"}, "notes": ["A carrier's mass is the harmonic mean over directions.", "The distance to the next band is the least at one k-point, among the states within 0.1 eV of the edge.", "Spin–orbit coupling on its heavy atoms can change the masses markedly.", "The moments are held in their order, which a real crystal may have lost at 300 K. Another order, even of nearly the same energy, can halve or double a heavy mass.", "Values are capped at 50 mₑ. A heavier mass is only rough, and the interpolation's noise can make it far too light.", "These masses can depend strongly on the U, and with the same U two codes differed by a quarter in one of our tests. Real carriers in such a crystal may hop as small polarons, which are left out.", "Coordinates of k are in the reciprocal axes of the conventional cell.", "The remaining notes are on the crystal's structure and ground state.", "In our tests on oxides of divalent Mn or Ni, the gap in r²SCAN with a U was mostly too narrow, by up to 1.8 eV.", "r²SCAN+U can choose the wrong magnetic order, or give one to a crystal that really has none."], "caution": "Some of these results are doubtful; see the notes after them.", "structure": {"cell": {"a": 19.35, "b": 5.911, "c": 5.243, "beta": 90.22}, "sites": [["Zn", "8f", 0.22, 0.1522, 0.2341], ["Mn", "4e", 0, 0.156, 0.25], ["Ta", "8f", 0.1173, 0.3404, 0.7339], ["O", "8f", 0.0609, 0.1254, 0.5935], ["O", "8f", 0.0718, 0.3908, 0.0656], ["O", "8f", 0.1805, 0.396, 0.4354], ["O", "8f", 0.1941, 0.1466, 0.8649]], "relaxed_in": "r²SCAN+U (U = 1.7 eV on Mn)", "starting_structure": "a measured one from the Crystallography Open Database"}, "values": {"electron_mass_mₑ": 4.6, "electron_masses_by_direction_mₑ": {"at 14° from c": 2.3, "at 14° from the normal to the bc plane": 7.2, "along b": 14}, "electron_density_of_states_mass_mₑ": 8.2, "effective_density_of_conduction_states_at_300_K_per_cm3": 5.9e+20, "conduction_bottom_at": "near k = (0.02, 0.27, −0.49)", "distance_to_the_next_conduction_band_of_its_spin_eV": 0.01, "hole_mass_mₑ": 15, "hole_masses_by_direction_mₑ": {"along c": 6.7, "along b": 26, "along a": "over 50"}, "hole_density_of_states_mass_mₑ": 11, "effective_density_of_valence_states_at_300_K_per_cm3": 9.1e+20, "valence_top_at": "zone-boundary point k = (1, 0, −0.5)", "distance_to_the_next_valence_band_of_its_spin_eV": 0.15}, "ground_state": {"method": "r²SCAN+U", "program": "dft", "energy_above_hull_meV_per_atom": 8, "magnetic_order": "antiferromagnetic"}, "notes_on_the_results": {"notes": ["Holes, whose edge lies at the zone-boundary point k = (1, 0, −0.5): 6.72 mₑ along c, 25.6 along b and 87 along a, with a harmonic mean of 15.0. Their density-of-states mass, with all bands and valleys, is 11.0 mₑ. At the edge's own wavevector, the next band of its spin lies 0.26 eV lower. Among the states within 0.1 eV of the edge, that vertical distance falls to about 0.15 eV."], "on_the_method": {"known_error": "We have no test on magnets or on bands as narrow as its electrons' and holes', whose masses depend strongly on the functional and the U, and whose real carriers often hop as small polarons."}}, "run_times": {"this_property": ["r²SCAN+U single point with band energies, 6 runs (26 atoms, 128 k-points, spin-polarised): from 35 s (bands at 1 k-point) to 2.6 min (bands at 320 k-points) on 16 vCPUs (AMD EPYC), summing to 9.6 min.", "BoltzTraP2, band interpolation and Boltzmann transport (26 atoms, 12 bands, 371 irreducible k-points): 7 s on 4 vCPUs (AMD EPYC).", "Together these used 2.6 vCPU-hours."]}}